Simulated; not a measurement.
{"formula": "Al2SiTe", "space_group": "I-42d", "property": "self-trapping of a carrier as a small polaron", "of": {"carrier": "electron"}, "method": {"name": "r²SCAN+rVV10 supercell at one k-point, searched from several distortions in PBEsol, with the carrier's self-interaction avoided by taking its energy from an orbital of the distorted, neutral cell and its forces from a run with a twentieth of it", "program": "VASP 6.6.1, with our DFT code for the permittivities", "known_error": "In 34 cases in oxides and halides, of which only three were free holes, it agreed with measurement on whether a carrier traps itself."}, "notes": ["A starting distortion around a single atom was calculated for Al, and for no other element.", "The values leave out spin–orbit coupling.", "The remaining notes are on the crystal's structure and ground state.", "The gap in r²SCAN+rVV10 is typically 20 to 30% too narrow, by our tests.", "With spin–orbit coupling a gap in r²SCAN+rVV10 is usually too narrow, so it needn't be nearer the real one than the gap without."], "structure": {"cell": {"a": 5.941, "c": 11.883}, "sites": [["Al", "8d", 0.2047, 0.25, 0.125], ["Si", "4a", 0, 0, 0], ["Te", "4b", 0, 0, 0.5]], "relaxed_in": "r²SCAN+rVV10", "starting_structure": "a calculated one from the Alexandria database"}, "values": {"trapping_energy_eV": 0.0}, "ground_state": {"method": "r²SCAN+rVV10", "program": "our DFT code", "energy_above_hull_meV_per_atom": 41, "magnetic_order": "none"}, "notes_on_the_results": {"notes": ["The supercell has 48 atoms, and its images lie 11.1 Å apart. In that cell, at one mean-value k-point, away from Γ, VASP relaxed two starting distortions with PBEsol, in which none bound the electron, and then the likeliest of them with r²SCAN+rVV10. In r²SCAN+rVV10, at that k-point, the undistorted cell's lowest empty orbital is 67% on Al, 26% on Te and 7% on Si, counting only what lies within spheres about the atoms, which would miss much of it if it is s-like.", "No self-trapped electron was found. From the likeliest starting structure it spread too far to count as localised in both functionals, even when the forces that it exerts on the atoms were artificially increased. So the trapping energy is given as 0. A large polaron, wider than the cell, isn't ruled out."]}, "run_times": {"this_property": ["Our DFT code, r²SCAN single point, 2 runs (8 atoms): 4 s (75 k-points) and 9 s (200 k-points) on 4 vCPUs.", "Our DFT code, r²SCAN single point with band energies, 3 runs (8 atoms, 75 k-points): from 5 s (bands at 6 k-points) to 8 s (bands at 22 k-points) on 4 vCPUs, summing to 20 s.", "Our DFT code, r²SCAN DFPT Γ-point phonons, permittivity and Born charges with their ground state (8 atoms, 147 k-points, 8×8×8 k-mesh for the density and further k-points of its own for the field's response): 28 s on 16 vCPUs (AMD EPYC)."]}}